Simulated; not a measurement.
{"step": "CH3CH* → CH2CH* + H*", "face": "Ir(100)", "about": "Part of a network of reactions for the thermal atomic layer deposition of Ir on itself. The slab was cut from the crystal at rev-vdW-DF2's lattice (a = 3.859 Å), and is 7.7 Å thick, with its lowest 60% of atoms held. In rev-vdW-DF2 its surface energy is 22% above that of the lowest face that was tried, (111). In rev-vdW-DF2's tests of this slab with Cl, CO and an adatom, a finer k-mesh than the energies' moved an energy of adsorption by up to 0.009 eV (0.5%), a wider cell (where the site was the same) by 0.02 eV (0.9%), and more held layers by 0.06 eV (3.3%), where the percentages are of those energies' mean size. This face is as it was cut. A real clean Ir(100) takes on a denser, nearly hexagonal top layer, which many adsorbates undo, and which wasn't calculated.", "method": "Plane-wave PAW DFT in our DFT code. rev-vdW-DF2 made the structures and vibrations, from starts that learned potentials proposed, and r²SCAN+rVV10, optB88-vdW and RPBE are single points on those structures. optB88-vdW is close kin to rev-vdW-DF2, so their agreement shows little, and RPBE has no dispersion, so it binds large fragments too weakly. A star marks what is adsorbed. Each fragment is alone in its cell on a clean face, where a film that grows is crowded and rough. Energies are electronic, with no zero-point energy unless they say so. The slab is Ir80, with its lowest 48 atoms held, in a cell of 1.19 nm² by 25 Å, with a dipole correction. Its k-mesh is 2×2 shifted for structures and 3×3 shifted for energies, which are extrapolated from a Gaussian smearing of 0.2 eV. Each energy had a search for lower electronic states. rev-vdW-DF2's also tested for a magnet, and the other methods have spin only where it found one. Wavenumbers are with the slab held still, so by the reduced mass the stretch of a bond to one of its atoms is too low, by up to about half where that atom is much the lighter. Reactants and products are each at their lowest found, and apart, from runs that aren't among those timed here. Atoms count as bonded within 1.22 times the sum of their covalent radii plus 0.1 Å, and hollows of different stacking aren't told apart.", "search": "The learned potential PET-MAD began 18 scans and 40 guesses with the bonds half made, and refined the lowest, which it also tried at 24 other places. Another learned potential climbed from 32 copies of the lowest tops. DFT tried 3 of the lowest paths, and a lower one may exist. Moves between sites and conformers are taken to be faster than the step. One calculator jumped between all these structures, which is the likely cause of any warning on its trajectory's energy.", "known_errors": ["Against 15 barriers of small molecules on Ru, Rh, Ir and NiAl, derived from measurements (three are those of functionals that match molecular beams, one of them RPBE), the mean absolute error was 0.41 eV (46% of the mean size) in rev-vdW-DF2, 0.50 (55%) in r²SCAN+rVV10, 0.35 (39%) in optB88-vdW and 0.16 (18%) in RPBE. On average rev-vdW-DF2 put the 7 from the gas 0.56 eV (77%) too low, the 5 splittings on the surface 0.29 eV (31%) too low and the 3 recombinations 0.28 eV (22%) too high. In rev-vdW-DF2, 29 differences between them of over 0.2 eV (0.87 on average) were 58% off, and 86% had the right sign. So rev-vdW-DF2 missed our pass mark (0.2 eV and 25%, with differences under 50% off and 85% right in sign). RPBE met it. Trends between faces are barely tested. No measured case had a halogen, a precursor or a large ligand, or was on Mo or a silicide.", "A random 162 steps were searched again on PET-MAD alone, about three times as hard and from another seed. In rev-vdW-DF2 its top was over 0.1 eV lower (about 14% of a typical barrier) in 24, and that much higher in 11. Only 10 of the lower ones were converged saddles that lead to the products, and those were at most 0.5 eV lower.", "As a test of the program alone, VASP made r²SCAN+rVV10 single points on the same structures for 1099 steps of smaller fragments without spin. Its barriers differed from our DFT code's by a mean 0.004 eV (0.6% of their mean size), and by at most 0.03."], "outcome": "The top is a saddle that was converged on DFT's forces, with a negative curvature along its mode. DFT relaxations from its two sides gave the structures before and after it. Those could stop at 0.05 eV/Å, so either may be a shelf and no true minimum.", "top_above_the_reactants_eV": {"rev-vdW-DF2": 0.57, "r²SCAN+rVV10": 0.5, "optB88-vdW": 0.65, "RPBE": 0.69, "range": "0.19 eV, 32% of their mean size (0.15 eV without RPBE)"}, "reaction_energy_eV": {"rev-vdW-DF2": -0.51, "r²SCAN+rVV10": -0.66, "optB88-vdW": -0.34, "RPBE": -0.25, "range": "0.41 eV, 93% of their mean size (0.32 eV without RPBE)", "signs": "agree"}, "rates": {"about": "By transition-state theory, at kT/h over the highest in free energy of the top and the two sides, with no tunnelling, diffusion or count of equivalent paths. Where two fragments meet, a constant is per site, and is to be multiplied by both coverages. The adsorbate's atoms vibrate harmonically on a rigid slab, with imaginary modes and those under 50 cm⁻¹ raised to that, which understates the entropy of what is loosely bound.", "°C": [200, 300, 400], "forward": {"rev-vdW-DF2_zero_point_change_to_the_top_eV": -0.12, "rev-vdW-DF2_prefactor_over_the_top_at_300_°C_per_s": "3.5e+12", "log10_rate_constant_per_s": {"rev-vdW-DF2": [7.7, 8.6, 9.2], "r²SCAN+rVV10": [8.4, 9.2, 9.7], "optB88-vdW": [6.9, 7.9, 8.6], "RPBE": [6.4, 7.5, 8.3], "range": [2.0, 1.7, 1.4], "range_without_RPBE": [1.5, 1.3, 1.1]}}, "backward": {"rev-vdW-DF2_zero_point_change_to_the_top_eV": 0.1, "rev-vdW-DF2_prefactor_over_the_top_at_300_°C_per_s": "2.3e+13", "log10_rate_constant_per_s": {"rev-vdW-DF2": [0.7, 3.0, 4.5], "r²SCAN+rVV10": [-0.2, 2.2, 3.9], "optB88-vdW": [1.7, 3.8, 5.2], "RPBE": [2.2, 4.2, 5.6], "range": [2.4, 2.0, 1.7], "range_without_RPBE": [1.9, 1.6, 1.3]}}}, "in_rev-vdW-DF2": {"apart": {"CH3CH*": "C to 2 Ir", "CH2CH*": "C to 2 Ir (×2); H to 1 Ir", "H*": "H to 2 Ir"}, "along_the_path": {"before": {"eV_against_the_top_on_the_structures_mesh": -0.58, "parting_C3–H4_Å": 1.11, "bonded": "C to 2 Ir"}, "top": {"eV_against_the_top_on_the_structures_mesh": 0.0, "parting_C3–H4_Å": 1.44, "bonded": "C to 2 Ir; C to 1 Ir; H to 1 Ir"}, "after": {"eV_against_the_top_on_the_structures_mesh": -0.77, "parting_C3–H4_Å": 2.62, "bonded": "C to 2 Ir (×2); H to 2 Ir; H to 1 Ir"}}, "at_the_top": {"bonds_to_the_slab_Å": {"C1–Ir(s)": [2.02, 2.16], "C3–Ir(s)": [2.29], "H4–Ir(s)": [1.7]}, "own_bonds_Å": {"C1–H2": 1.1, "C1–C3": 1.45, "C3–H5": 1.1, "C3–H6": 1.1}, "bader_charge_e": -0.1, "bader_charges_e": {"C1": -0.24, "H2": 0.06, "C3": -0.07, "H4": 0.01, "H5": 0.07, "H6": 0.08}, "work_function_eV": {"clean": 5.81, "with_it": 5.19}, "d_band_centre_of_the_bonded_atoms_when_clean_eV": -2.02, "largest_move_of_a_slab_atom_Å": 0.25, "wavenumbers_cm-1": "601i 122 206 260 334 460 539 808 902 1018 1091 1160 1207 1398 1816 2960 2971 3054", "structure_Å": "C1 0.00 0.00 1.65; H2 0.99 0.08 2.11; C3 -0.92 -0.90 2.33; H4 -1.10 -2.14 1.63; H5 -0.53 -1.40 3.22; H6 -1.97 -0.61 2.39; Ir(s) -0.32 -1.60 0.23; Ir(s) -0.36 1.24 0.09"}}, "run_times": ["a search for a fragment's poses with the learned potential PET-MAD (86 atoms): 149 s on 16 vCPUs (Intel Xeon).", "a search for a step's saddles with the learned potential PET-MAD (86 atoms): 1,221 s on 16 vCPUs (Intel Xeon).", "rev-vdW-DF2 search for a saddle and its ends in our DFT code, with the learned potential PET-MAD choosing the steps, 2 runs (86 atoms): 1,143 to 4,264 s each on 16 vCPUs (AMD EPYC, Intel Xeon).", "rev-vdW-DF2 relaxation of a slab in our DFT code (80 atoms): 58 s on 16 vCPUs (Intel Xeon).", "rev-vdW-DF2 single point on a slab in our DFT code, with a search for lower electronic states, 3 runs (80 to 86 atoms): 29 to 803 s each on 16 vCPUs (AMD EPYC, Intel Xeon).", "r²SCAN+rVV10 single point on a slab in our DFT code, with a search for lower electronic states, 2 runs (80 to 86 atoms): 193 to 687 s each on 16 vCPUs (AMD EPYC, Intel Xeon).", "optB88-vdW single point on a slab in our DFT code, with a search for lower electronic states, 2 runs (80 to 86 atoms): 49 to 68 s each on 16 vCPUs (AMD EPYC).", "RPBE single point on a slab in our DFT code, with a search for lower electronic states, 2 runs (80 to 86 atoms): 56 to 71 s each on 16 vCPUs (AMD EPYC).", "searches for saddles and their ends with a learned potential, and not DFT (86 atoms): 19 s on one shared H100.", "rev-vdW-DF2 force constants of an adsorbate by finite differences in our DFT code (86 atoms): 883 s on 16 vCPUs (AMD EPYC)."]}